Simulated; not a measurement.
{"formula": "C12H8CdN8S2", "space_group": "P-1", "property": "Bader charges", "method": {"name": "r²SCAN+rVV10, with Bader's analysis of the density", "program": "our DFT code", "known_error": "In our tests on over 100 crystals, our DFT code's and VASP's mean charges of an element differed by 0.01 e in the median, and by about 0.3 e at most, in perchlorates, where our DFT code's match a calculation with all the electrons."}, "notes": ["Sites are numbered by element in the order of the structure's list, and are given only where an element's atoms differ by 0.05 e or more.", "A Bader charge is not an oxidation state: in a salt it's usually smaller, and in an alloy it also counts how the atoms share the space.", "Our own script averages the atoms' charges, and gives any maximum of the density on a bond between two like atoms of a non-metal or metalloid to those atoms.", "The remaining notes are on the crystal's structure and ground state.", "The gap in r²SCAN+rVV10 is typically 20 to 30% too narrow, by our tests."], "values": {"mean_charges_e": {"Cd": 1.29, "C": 0.5, "N": -1.09, "H": 0.13, "S": 0.17}, "charges_of_unlike_sites_e": {"C1": 1.06, "C2": 1.08, "C3": 0.01, "C4": 0.32, "C5": 0.53, "C6": 0.01, "N1": -0.83, "N2": -0.74, "N3": -1.38, "N4": -1.4, "H1": 0.14, "H2": 0.11, "H3": 0.18, "H4": 0.1}, "mean_basin_volumes_Å3": {"Cd": 15.4, "C": 9.6, "N": 14.8, "H": 5.5, "S": 29.8}}, "structure": {"cell": {"a": 5.491, "b": 7.176, "c": 9.363, "alpha": 94.81, "beta": 102.77, "gamma": 94.49}, "sites": [["Cd", "1a", 0, 0, 0], ["C", "2i", 0.0624, 0.796, 0.4357], ["C", "2i", 0.252, 0.1771, 0.7438], ["C", "2i", 0.3076, 0.3817, 0.4044], ["C", "2i", 0.3489, 0.3765, 0.5558], ["C", "2i", 0.4376, 0.7729, 0.9123], ["C", "2i", 0.459, 0.5065, 0.3486], ["N", "2i", 0.0513, 0.088, 0.7701], ["N", "2i", 0.1499, 0.8949, 0.3439], ["N", "2i", 0.1899, 0.2541, 0.6148], ["N", "2i", 0.3837, 0.1413, 0.107], ["H", "2i", 0.1716, 0.7556, 0.5371], ["H", "2i", 0.1632, 0.2872, 0.3294], ["H", "2i", 0.4407, 0.1859, 0.81], ["H", "2i", 0.4276, 0.5108, 0.2307], ["S", "2i", 0.1883, 0.6554, 0.9389]], "relaxed_in": "r²SCAN+rVV10", "starting_structure": "a measured one from the Crystallography Open Database"}, "ground_state": {"method": "r²SCAN+rVV10", "program": "our DFT code", "energy_above_hull_meV_per_atom": 263, "magnetic_order": "none"}, "run_times": {"this_property": ["Our DFT code, r²SCAN+rVV10 single point with Bader charges (31 atoms, 112 k-points): 22 s on 16 vCPUs (AMD EPYC)."]}}